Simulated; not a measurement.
{"formula": "KCd2MoF8", "space_group": "P2/m", "property": "effective masses", "method": {"name": "r²SCAN+U without spin–orbit coupling or phonons, as the bare bands' conductivity masses, averaged over each edge's carriers at 300 K", "program": "The DFT code and BoltzTraP2 26.3.1"}, "notes": ["A carrier's mass is the harmonic mean over directions.", "The distance to the next band is the least at one k-point, among the states within 0.1 eV of the edge.", "A density-of-states mass is that of one band with both spins which would hold as many carriers.", "The moments are held in their order, which a real crystal may have lost at 300 K. Another order, even of nearly the same energy, can halve or double a heavy mass.", "Values are capped at 50 mₑ. A heavier mass is only rough, and the interpolation's noise can make it far too light.", "These masses can depend strongly on the U, and with the same U two codes differed by a quarter in one of our tests. Real carriers in such a crystal may hop as small polarons, which are left out.", "Coordinates of k are in the reciprocal axes of the conventional cell.", "The remaining notes are on the crystal's structure and ground state.", "The gap in r²SCAN+U may be too narrow, but a U on Mo or W can also open a gap in a crystal that is really a metal.", "r²SCAN+U can choose the wrong magnetic order, or give one to a crystal that really has none."], "caution": "Some of these results are doubtful; see the notes after them.", "values": {"electron_mass_mₑ": 0.6, "electron_masses_by_direction_mₑ": {"along b": 0.55, "at 21° from [10−1]": 0.59, "at 18° from [101]": 0.66}, "electron_density_of_states_mass_mₑ": 0.39, "effective_density_of_conduction_states_at_300_K_per_cm3": 6.1e+18, "conduction_bottom_at": "Γ", "distance_to_the_next_conduction_band_of_its_spin_eV": 2.08, "distance_to_the_conduction_bottom_of_the_other_spin_eV": 0.07, "hole_mass_mₑ": 27, "hole_masses_by_direction_mₑ": {"at 4° from the normal to the ab plane": 12, "along b": "over 50", "at 4° from a": "over 50"}, "hole_density_of_states_mass_mₑ": 10, "effective_density_of_valence_states_at_300_K_per_cm3": 8.5e+20, "valence_top_at": "zone-boundary point k = (0, 0.5, 0.5)", "distance_to_the_next_valence_band_of_its_spin_eV": 0.04, "distance_to_the_valence_top_of_the_other_spin_eV": 1.87}, "structure": {"cell": {"a": 4.949, "b": 7.195, "c": 5.211, "beta": 90.16}, "sites": [["K", "1a", 0, 0, 0], ["Cd", "2l", 0.5, 0.2497, 0.5], ["Mo", "1b", 0, 0.5, 0], ["F", "2m", 0.4057, 0, 0.7288], ["F", "2n", 0.3262, 0.5, 0.7396], ["F", "4o", 0.1555, 0.2972, 0.2366]], "relaxed_in": "r²SCAN+U (U = 2.7 eV on Mo)", "starting_structure": "a calculated one from the Alexandria database"}, "ground_state": {"method": "r²SCAN+U", "program": "dft", "energy_above_hull_meV_per_atom": 59, "magnetic_order": "ferromagnetic", "kind_of_order_is_decided_in_this_method": false}, "notes_on_the_results": {"notes": ["Holes, whose edge lies at the zone-boundary point k = (0, 0.5, 0.5): 11.7 mₑ at 4° from the normal to the ab plane, 54 along b and 120 at 4° from a, with a harmonic mean of 26.6. Their density-of-states mass, that of one band with both spins which would hold as many carriers as all their valleys do, is 10.5 mₑ. At the edge's own wavevector, the next band of its spin lies 0.23 eV lower. Among the states within 0.1 eV of the edge, that vertical distance falls to about 0.04 eV. The other spin's edge lies about 1.87 eV lower.", "The remaining notes are on the crystal's structure and ground state.", "The magnetic order is undecided, since the lowest states are too close to rank with confidence.", "The gap depends on the order: in r²SCAN+U and on the same k-points, another state, with opposed spins and no net moment, has a gap that is 0.06 eV wider."], "on_the_method": {"known_error": "We have no test on magnets or on bands as narrow as its holes', whose masses depend strongly on the functional and the U, and whose real carriers often hop as small polarons."}}, "run_times": {"this_property": ["r²SCAN+U single point with band energies, 5 runs (12 atoms, 224 k-points, spin-polarised): from 14 s (bands at 87 k-points) to 53 s (bands at 320 k-points) on 16 vCPUs, summing to 2.3 min.", "BoltzTraP2, band interpolation and Boltzmann transport (12 atoms, 5 bands, 290 irreducible k-points): 6 s on 4 vCPUs (Intel Xeon).", "Together these used 37 vCPU-minutes."]}}